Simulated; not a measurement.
{"material": "amorphous SiO₂/largely crystalline HfO₂ with an oxide layer of 50% Ga and 50% Gd", "family": "dipole layers between amorphous silica and largely crystalline hafnia", "design": {"dopant": "Ga", "codopant": "Gd", "share": 50}, "added_cations_1e14_per_cm2": {"Ga": 3.63, "Gd": 3.63}, "method": "Learned potentials made this structure. NEP89 quenched the two films, and PET-MAD relaxed them, and then, with every mass set to 25 u, melted the middle of the stack at 5000 K, held it at 3200 K for 4.5 ps, cooled it to 1400 K in 9 ps and then to 100 K, and relaxed it. r²SCAN in VASP at 420 eV (PAW, Γ point, dipole correction) then relaxed it for up to 12 steps, towards 0.12 eV/Å. Atoms tagged 0 stayed where the potentials put them, and those tagged 2 moved as one body. A threshold shift is the vacuum step of a blank, which is the same stack with a layer of HfO₂, less this stack's. The learned potential is poor for open 4f shells, so it melted Y in place of Gd, and only the DFT relaxation tells the two apart. There Gd is trivalent, with its 4f electrons held in the core, so their levels are left out of the gap. Our DFT code has no PAW file of Eu, Gd or Yb with 4f in the core, so VASP calculated these cells. The undoped ones are our DFT code's.", "check_against_measurements": "This method missed its check: for six elements, differences between mean shifts were 0.32 V off, where 0.25 was allowed and predicting no change gives 0.44. That supports a large change's direction, and not its size. The other quantities are unchecked. No measured shift was compared for Ga. Measured with Gd alone, in other stacks: about −0.35 V from a cap of unknown dose, though +0.11 V without the gate's silicon overlayer (Caraveo-Frescas et al., Applied Physics Letters, 2012).", "limits": "There is no silicon channel, gate metal or fixed charge, and the layer was put at the interface by hand. The potentials have no explicit long-range electrostatics. PET-MAD's energies favour large dipoles more than r²SCAN's do, so it probably exaggerates differences between layers. The slab's free faces can set its gap. The melt's height is fixed by an assumed volume for each oxide, which the added thickness mostly repeats.", "note": "This is one small glass. Its step scatters from glass to glass by 0.6 to 1.2 V, depending on the layer, so only the mean of many is a prediction. A state's shares are of its weight inside VASP's PAW spheres, and another division would give other shares.", "zero_of_the_shifts": "The blank only adds HfO₂ to HfO₂, which should shift nothing, yet its vacuum step lies 0.26 ± 0.05 V from that of the stack with no layer, for an unknown cause. So the zero of these shifts is unsure by about that much, and those from the blank were mostly more negative than the measured ones. This layer's mean shift is negative from the blank and positive from the stack with no layer, so the calculation doesn't show which way it moves a threshold.", "threshold_shift_of_all_cells_V": {"mean": -0.247, "standard_error": 0.072, "cells": 127, "mean_from_the_stack_with_no_layer": 0.017}, "r2SCAN": {"vacuum_step_hafnia_less_silica_eV": -2.128, "slab_gap_eV": 4.009, "highest_filled_state_shares": {"O": 0.91, "Si": 0.0, "Hf": 0.02, "Gd": 0.04, "Ga": 0.02}, "lowest_empty_state_shares": {"O": 0.16, "Si": 0.0, "Hf": 0.81, "Gd": 0.03, "Ga": 0.0}, "threshold_shift_V": 1.026, "largest_force_left_eV_per_angstrom": 0.109, "dopants": {"Ga": {"effective_coordination_number": 4.16, "oxygen_bond_angstrom": 1.88, "share_of_its_oxygens_on_Si": 0.43, "share_of_its_oxygens_on_Hf": 0.57}, "Gd": {"effective_coordination_number": 5.0, "oxygen_bond_angstrom": 2.269, "share_of_its_oxygens_on_Si": 0.45, "share_of_its_oxygens_on_Hf": 0.55}}, "Si_O_Si_bridges": 41, "oxygens_on_one_Si": 14, "O_O_bonds": 0}, "structure_from_the_learned_potentials": {"cell_angstrom": [10.5, 10.5, 29.0], "elements": "O Si O Si O O Si Si O Si O Si O O O O Si O O O O Si Si O O O Si O O O O O Si O O O O Si O O O O Si O O Si Si Si O O O Si O O Si O O O O O O Si Si O O O O O Si Si Si Si O O O O O Hf O Hf O Hf O O O O Hf O O O Hf O O O Hf Hf O O O O O Hf O O O Hf O O O O O Hf Hf Hf Hf Hf Hf O O Hf O O O O Hf Hf O Hf O O Hf O Hf O O O O Hf Hf Hf O O O O O Gd Ga Gd O O Ga O O O O O Ga O Gd O O O Ga Gd", "tags": "11000111100000111010100001100110101010001001010000001100100111111111110012121112111122121221121111122122122212211212212221221212222211112212121111111111111111111111", "positions_angstrom": [[1.96, 0.134, 9.985], [9.227, 5.848, 14.113], [5.775, 4.204, 5.565], [0.482, 7.724, 6.208], [7.397, 4.171, 7.574], [2.828, 3.676, 9.954], [5.971, 0.917, 10.202], [4.331, 7.633, 11.867], [7.57, 5.616, 10.407], [7.151, 4.893, 6.128], [1.87, 5.605, 8.443], [2.647, 4.184, 8.454], [4.549, 8.046, 6.466], [10.038, 4.964, 7.439], [6.575, 2.338, 9.58], [9.011, 5.534, 12.516], [6.318, 6.536, 9.883], [0.224, 9.252, 5.663], [7.2, 7.893, 9.922], [6.677, 8.81, 7.579], [6.036, 1.025, 11.798], [1.114, 0.074, 6.116], [10.056, 5.0, 5.808], [2.691, 8.866, 8.369], [0.391, 0.531, 7.484], [9.266, 7.833, 11.407], [2.488, 3.264, 11.474], [0.072, 7.45, 7.783], [1.223, 1.496, 5.335], [10.136, 5.89, 9.954], [0.171, 8.603, 13.561], [8.544, 4.627, 5.304], [3.243, 9.725, 9.693], [0.797, 4.043, 5.328], [1.323, 2.122, 11.451], [3.434, 2.932, 5.619], [7.084, 10.36, 9.753], [5.918, 7.465, 7.097], [4.088, 4.281, 7.718], [10.306, 6.548, 5.326], [5.48, 8.51, 12.627], [8.363, 1.619, 7.669], [0.286, 5.98, 8.464], [1.82, 4.585, 12.237], [2.669, 10.062, 6.169], [1.126, 4.428, 13.682], [9.507, 0.617, 8.292], [7.537, 9.067, 8.924], [5.611, 6.534, 8.389], [2.092, 7.518, 6.156], [8.942, 9.605, 8.396], [4.738, 3.371, 6.522], [8.681, 4.74, 15.135], [10.009, 1.286, 9.687], [7.131, 2.637, 8.059], [1.788, 3.089, 7.581], [0.067, 3.258, 13.653], [5.706, 2.26, 7.292], [6.842, 6.506, 6.16], [6.898, 7.978, 19.204], [4.534, 0.262, 9.639], [0.712, 0.851, 10.682], [3.993, 5.966, 16.803], [5.123, 6.491, 10.978], [8.585, 7.261, 14.608], [3.41, 6.952, 13.005], [3.501, 8.614, 10.855], [0.003, 10.245, 11.614], [9.69, 9.085, 12.343], [8.972, 6.244, 11.05], [1.808, 2.898, 5.944], [3.081, 8.616, 6.804], [7.672, 2.066, 14.19], [1.993, 8.978, 23.692], [0.225, 0.359, 18.03], [5.494, 8.976, 23.688], [5.284, 5.319, 20.074], [0.442, 6.446, 19.567], [8.939, 0.258, 20.069], [3.744, 2.579, 23.254], [7.21, 0.683, 18.148], [7.435, 2.016, 19.57], [4.769, 6.796, 17.935], [2.533, 6.488, 16.28], [3.746, 4.048, 21.864], [7.246, 4.047, 21.873], [9.028, 4.185, 17.706], [2.002, 6.535, 23.637], [8.21, 8.913, 16.72], [0.243, 4.051, 21.876], [7.243, 2.574, 23.259], [5.027, 5.743, 15.576], [3.315, 9.528, 14.843], [8.993, 6.534, 23.644], [3.691, 4.001, 19.495], [0.485, 1.515, 19.56], [3.268, 9.471, 18.051], [4.691, 0.906, 17.18], [2.016, 7.676, 19.371], [1.997, 3.727, 23.684], [7.248, 1.322, 21.673], [6.391, 1.665, 16.028], [3.752, 6.576, 21.678], [0.236, 1.325, 21.678], [5.102, 2.462, 19.509], [5.496, 5.166, 22.161], [0.241, 9.297, 21.879], [7.247, 6.575, 21.682], [9.43, 2.76, 19.231], [3.742, 9.296, 21.872], [8.992, 3.726, 23.692], [1.186, 9.148, 18.16], [3.883, 0.843, 19.178], [3.745, 7.828, 23.265], [9.535, 9.233, 15.239], [0.243, 7.83, 23.272], [8.994, 5.167, 22.168], [1.984, 10.498, 20.011], [5.495, 1.283, 23.624], [7.244, 7.827, 23.268], [3.743, 1.322, 21.673], [5.172, 10.119, 20.043], [7.246, 9.294, 21.874], [5.495, 6.532, 23.638], [9.418, 2.544, 15.084], [0.242, 2.579, 23.262], [0.184, 3.35, 16.587], [5.495, 10.41, 22.155], [0.246, 6.577, 21.687], [8.992, 8.978, 23.696], [1.992, 10.414, 22.161], [5.491, 3.724, 23.685], [7.16, 5.957, 19.476], [0.707, 8.669, 16.249], [8.048, 2.732, 16.675], [2.042, 5.102, 20.084], [1.992, 1.287, 23.629], [8.992, 10.414, 22.162], [8.197, 9.382, 18.664], [1.997, 5.167, 22.162], [3.366, 4.548, 17.534], [8.99, 1.284, 23.635], [6.076, 0.205, 14.578], [9.073, 5.521, 20.036], [8.446, 9.764, 13.186], [4.2, 7.985, 19.69], [1.554, 4.664, 16.64], [1.991, 7.751, 14.501], [3.787, 2.958, 12.335], [5.437, 8.568, 15.913], [7.18, 0.672, 13.121], [7.265, 3.904, 18.917], [5.231, 2.974, 15.375], [0.307, 5.465, 17.836], [9.982, 8.234, 18.955], [2.272, 4.238, 14.851], [4.168, 9.78, 16.5], [0.42, 5.859, 14.195], [4.345, 4.196, 13.988], [7.945, 5.947, 17.622], [2.364, 2.436, 19.236], [9.808, 0.625, 15.269], [5.061, 9.235, 14.188], [6.905, 7.012, 16.099]]}, "structure_after_r2SCAN": {"cell_angstrom": [10.5, 10.5, 29.0], "elements": "O Si O Si O O Si Si O Si O Si O O O O Si O O O O Si Si O O O Si O O O O O Si O O O O Si O O O O Si O O Si Si Si O O O Si O O Si O O O O O O Si Si O O O O O Si Si Si Si O O O O O Hf O Hf O Hf O O O O Hf O O O Hf O O O Hf Hf O O O O O Hf O O O Hf O O O O O Hf Hf Hf Hf Hf Hf O O Hf O O O O Hf Hf O Hf O O Hf O Hf O O O O Hf Hf Hf O O O O O Gd Ga Gd O O Ga O O O O O Ga O Gd O O O Ga Gd", "tags": "11000111100000111010100001100110101010001001010000001100100111111111110012121112111122121221121111122122122212211212212221221212222211112212121111111111111111111111", "positions_angstrom": [[1.902, 0.029, 10.056], [9.108, 5.714, 14.049], [5.775, 4.204, 5.565], [0.482, 7.724, 6.208], [7.397, 4.171, 7.574], [2.786, 3.674, 9.965], [5.931, 0.914, 10.186], [4.306, 7.572, 11.838], [7.568, 5.606, 10.34], [7.151, 4.893, 6.128], [1.87, 5.605, 8.443], [2.647, 4.184, 8.454], [4.549, 8.046, 6.466], [10.038, 4.964, 7.439], [6.563, 2.335, 9.582], [8.99, 5.465, 12.444], [6.304, 6.53, 9.875], [0.224, 9.252, 5.663], [7.158, 7.909, 9.935], [6.677, 8.81, 7.579], [5.962, 0.966, 11.79], [1.114, 0.074, 6.116], [10.056, 5.0, 5.808], [2.691, 8.866, 8.369], [0.391, 0.531, 7.484], [9.247, 7.789, 11.37], [2.421, 3.198, 11.46], [0.072, 7.45, 7.783], [1.223, 1.496, 5.335], [10.149, 5.856, 9.945], [0.066, 8.52, 13.574], [8.544, 4.627, 5.304], [3.231, 9.717, 9.691], [0.797, 4.043, 5.328], [1.255, 2.072, 11.441], [3.434, 2.932, 5.619], [7.048, 10.364, 9.724], [5.918, 7.465, 7.097], [4.088, 4.281, 7.718], [10.306, 6.548, 5.326], [5.464, 8.377, 12.672], [8.363, 1.619, 7.669], [0.286, 5.98, 8.464], [1.728, 4.467, 12.287], [2.669, 10.062, 6.169], [1.009, 4.237, 13.708], [9.507, 0.617, 8.292], [7.537, 9.067, 8.924], [5.611, 6.534, 8.389], [2.092, 7.518, 6.156], [8.942, 9.605, 8.396], [4.738, 3.371, 6.522], [8.426, 4.598, 14.971], [9.984, 1.256, 9.698], [7.131, 2.637, 8.059], [1.788, 3.089, 7.581], [-0.069, 3.081, 13.676], [5.706, 2.26, 7.292], [6.842, 6.506, 6.16], [6.734, 7.732, 19.167], [4.481, 0.3, 9.614], [0.654, 0.784, 10.709], [3.811, 5.716, 16.844], [5.115, 6.438, 10.966], [8.499, 7.137, 14.556], [3.295, 6.951, 12.928], [3.578, 8.599, 10.811], [-0.101, 10.225, 11.658], [9.608, 9.024, 12.345], [8.963, 6.205, 11.003], [1.808, 2.898, 5.944], [3.081, 8.616, 6.804], [7.426, 1.938, 14.236], [1.642, 8.689, 23.684], [-0.178, 0.053, 18.087], [5.142, 8.687, 23.68], [4.952, 5.018, 20.085], [0.112, 6.21, 19.582], [8.584, -0.023, 20.094], [3.392, 2.29, 23.246], [6.974, 0.495, 18.112], [7.117, 1.759, 19.605], [4.623, 6.503, 17.99], [2.358, 6.295, 16.344], [3.395, 3.759, 21.855], [6.894, 3.758, 21.864], [8.802, 3.928, 17.835], [1.65, 6.246, 23.628], [8.027, 8.722, 16.671], [-0.109, 3.762, 21.867], [6.891, 2.285, 23.25], [4.83, 5.494, 15.603], [3.151, 9.388, 14.829], [8.641, 6.245, 23.635], [3.362, 3.722, 19.524], [0.187, 1.23, 19.568], [2.968, 9.216, 18.054], [4.489, 0.611, 17.265], [1.697, 7.411, 19.386], [1.645, 3.438, 23.676], [6.896, 1.033, 21.664], [6.261, 1.387, 16.133], [3.4, 6.288, 21.67], [-0.116, 1.036, 21.669], [4.783, 2.189, 19.549], [5.144, 4.877, 22.152], [-0.111, 9.008, 21.87], [6.895, 6.286, 21.673], [9.131, 2.478, 19.308], [3.39, 9.008, 21.863], [8.64, 3.437, 23.684], [0.908, 8.904, 18.186], [3.598, 0.585, 19.168], [3.393, 7.539, 23.256], [9.385, 9.109, 15.234], [-0.108, 7.541, 23.263], [8.642, 4.878, 22.16], [1.639, 10.213, 20.002], [5.143, 0.994, 23.616], [6.892, 7.538, 23.26], [3.391, 1.033, 21.664], [4.853, 9.848, 20.058], [6.894, 9.005, 21.866], [5.143, 6.244, 23.629], [9.183, 2.438, 15.063], [-0.11, 2.29, 23.254], [-0.069, 3.193, 16.599], [5.143, 10.121, 22.147], [-0.106, 6.288, 21.678], [8.64, 8.689, 23.688], [1.64, 10.125, 22.153], [5.139, 3.436, 23.676], [6.804, 5.699, 19.418], [0.517, 8.511, 16.262], [7.87, 2.574, 16.687], [1.702, 4.819, 20.094], [1.64, 0.998, 23.62], [8.64, 10.125, 22.154], [7.985, 9.148, 18.616], [1.645, 4.878, 22.154], [3.133, 4.326, 17.584], [8.638, 0.995, 23.627], [5.959, -0.008, 14.639], [8.737, 5.253, 20.007], [8.332, 9.64, 13.184], [3.876, 7.708, 19.71], [1.329, 4.496, 16.647], [1.866, 7.57, 14.486], [3.697, 2.797, 12.315], [5.198, 8.288, 15.937], [7.026, 0.507, 13.152], [6.96, 3.623, 18.952], [5.008, 2.677, 15.644], [0.042, 5.255, 17.864], [9.704, 7.974, 18.94], [2.139, 4.03, 14.891], [3.936, 9.527, 16.521], [0.29, 5.662, 14.245], [4.293, 3.834, 14.099], [7.662, 5.622, 17.605], [2.06, 2.139, 19.217], [9.566, 0.51, 15.273], [4.906, 9.046, 14.222], [6.789, 6.76, 16.016]]}, "run_times": ["melt and quench of 2 cells with the learned potential PET-MAD, 64 runs (164 atoms): 2,057 to 6,006 s each on 4 vCPUs (AMD EPYC, Intel Xeon).", "r²SCAN relaxation in VASP, 128 runs (164 atoms): 803 to 10,857 s each on 16 vCPUs (AMD EPYC, Intel Xeon).", "HSE06 single point in VASP, 4 runs (164 atoms): 1,574 to 2,315 s each on 16 vCPUs (AMD EPYC, Intel Xeon)."]}